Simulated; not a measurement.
{"formula": "Hf3Au2Al4", "space_group": "C2/m", "property": "plasma frequency and Fermi velocity", "method": {"name": "r²SCAN", "program": "The DFT code and BoltzTraP2 26.3.1", "known_error": "In our tests on 28 metals, its plasma frequencies missed the measured ones by 13% in the median and were mostly too high, most of all in the magnets Fe and FeSn, at 1.7 and 2.6 times the measured."}, "notes": ["BoltzTraP2 interpolated the bands from 988 irreducible k-points. The sums over the Fermi surface are at 300 K, without spin–orbit coupling. The plasma frequency is Drude's, unscreened. All electrons are taken to have one mean free path λ, which isn't calculated. Correlations that make electrons heavier are left out."], "structure": {"cell": {"a": 9.888, "b": 4.431, "c": 8.32, "beta": 118.64}, "sites": [["Hf", "2a", 0, 0, 0], ["Hf", "4i", 0.3434, 0, 0.3229], ["Au", "4i", 0.3757, 0, 0.7127], ["Al", "4i", 0.0702, 0, 0.4012], ["Al", "4i", 0.2758, 0, 0.9414]], "relaxed_in": "r²SCAN", "starting_structure": "a calculated one from the Alexandria database"}, "values": {"plasma_frequency_eV": 3.57, "rms_fermi_velocity_1e5_m_per_s": 4.63, "resistivity_times_mean_free_path_1e-16_ohm_m2": 19.1, "lowest_plasma_frequency_eV": 2.76, "highest_plasma_frequency_eV": 4.62, "resistivity_times_mean_free_path_along_best_axis_1e-16_ohm_m2": 13.1, "resistivity_times_mean_free_path_along_worst_axis_1e-16_ohm_m2": 27.0}, "ground_state": {"method": "r²SCAN", "program": "dft", "energy_above_hull_meV_per_atom": 55, "magnetic_order": "none"}, "notes_on_the_results": {"notes": ["The plasma frequency is 4.62 eV at 18° from the normal to the bc plane, 3.03 along b and 2.76 at 18° from c, with a root mean square of 3.57. On their own k-mesh, these sums have 0.40 states per eV and atom at the Fermi level.", "The resistivity times λ is 13.1 × 10⁻¹⁶ Ω m² at 18° from the normal to the bc plane, 22.7 along b and 27.0 at 18° from c, with a harmonic mean of 19.1."]}, "run_times": {"this_property": ["r²SCAN single point with band energies, 5 runs (9 atoms, 288 k-points): from 10 s (bands at 134 k-points) to 20 s (bands at 988 k-points) on 16 vCPUs (AMD EPYC), summing to 77 s.", "BoltzTraP2, band interpolation and Boltzmann transport, 3 runs (9 atoms): from 3 s (4 bands, 134 irreducible k-points) to 7 s (5 bands, 988 irreducible k-points) on 4 vCPUs (AMD EPYC), summing to 14 s.", "Together these used 21 vCPU-minutes."]}}